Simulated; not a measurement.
{"series": "Ions by the loss of OH2 from M(OMe)4(OH2), in the gas", "what_changes": "the central atom, M", "about": "These values are gathered from the members' own records, and the series may have further members that aren't given here. A pair of members is compared in the methods that have both. The methods disagree on it if two put it in opposite orders, each by more than any stated margin, and it's otherwise too close to tell if one is within that margin. Signs are counted likewise. A percentage is null where the mean size is within the margin. Agreement between methods doesn't show that they're right.", "quantities": [{"quantity": "the threshold at 0 K of dissociative ionisation, in eV", "methods_and_checks": ["A threshold is the least energy that an electron has to bring for the parts at rest, with no barrier or resonance calculated, and a negative one means that the step gives out energy. Single points in PySCF, in a triple-zeta basis with diffuse functions (quadruple zeta for CCSD(T)), on ωB97X-D3(BJ) structures, with a shared spin–orbit shift and, unless the value is vertical, zero-point energy. A member may never have been made. Each ion has the lowest form that any start reached. Other isomers weren't searched for, and may lie lower. The check that follows covers only the members that are marked as within it. On 16 measured thresholds of dissociative ionisation (of halomethanes, three hydrides and three carbonyls), ωB97M-V is off by a mean of 0.25 eV (2.1%), which passes the limit of 3% that was set beforehand, as do its trends."], "members": [{"member": "e⁻ + Ti(OMe)4(OH2) → Ti(OMe)4⁺ + H2O + 2 e⁻", "ωB97M-V": 9.19, "PBE0-D3(BJ)": 8.97, "r²SCAN-D4": 8.91, "B2GP-PLYP-D3(BJ)": 9.15}, {"member": "e⁻ + Zr(OMe)4(OH2) → Zr(OMe)4⁺ + H2O + 2 e⁻", "ωB97M-V": 9.39, "PBE0-D3(BJ)": 9.17, "r²SCAN-D4": 9.08, "B2GP-PLYP-D3(BJ)": 9.42}, {"member": "e⁻ + Hf(OMe)4(OH2) → Hf(OMe)4⁺ + H2O + 2 e⁻", "ωB97M-V": 9.56, "PBE0-D3(BJ)": 9.31, "r²SCAN-D4": 9.2, "B2GP-PLYP-D3(BJ)": 9.59}], "agreement": {"margin": 0.05, "all methods": {"on_each_member's_sign": {"agree": 3, "disagree": 0}, "on_each_pair's_order": {"agree": 3, "disagree": 0}}, "PBE0-D3(BJ) against ωB97M-V": {"on_each_member's_sign": {"agree": 3, "disagree": 0}, "on_each_pair's_order": {"agree": 3, "disagree": 0}, "mean_difference": -0.23, "mean_absolute_difference_as_percent_of_the_mean_size": 2.5, "mean_absolute_difference_in_changes_between_members_as_percent_of_their_mean_size": 8.1}, "r²SCAN-D4 against ωB97M-V": {"on_each_member's_sign": {"agree": 3, "disagree": 0}, "on_each_pair's_order": {"agree": 3, "disagree": 0}, "mean_difference": -0.317, "mean_absolute_difference_as_percent_of_the_mean_size": 3.4, "mean_absolute_difference_in_changes_between_members_as_percent_of_their_mean_size": 21.6}, "B2GP-PLYP-D3(BJ) against ωB97M-V": {"on_each_member's_sign": {"agree": 3, "disagree": 0}, "on_each_pair's_order": {"agree": 3, "disagree": 0}, "mean_difference": 0.00667, "mean_absolute_difference_as_percent_of_the_mean_size": 0.4, "mean_absolute_difference_in_changes_between_members_as_percent_of_their_mean_size": 18.9}}}, {"quantity": "the threshold at 0 K of dissociative attachment, with the electron on what remains, in eV", "methods_and_checks": ["A threshold is the least energy that an electron has to bring for the parts at rest, with no barrier or resonance calculated, and a negative one means that the step gives out energy. Single points in PySCF, in a triple-zeta basis with diffuse functions (quadruple zeta for CCSD(T)), on ωB97X-D3(BJ) structures, with a shared spin–orbit shift and, unless the value is vertical, zero-point energy. A member may never have been made. Each ion has the lowest form that any start reached. Other isomers weren't searched for, and may lie lower. Thresholds of attachment aren't checked against measurements."], "members": [{"member": "e⁻ + Ti(OMe)4(OH2) → Ti(OMe)4⁻ + H2O", "ωB97M-V": -0.16, "PBE0-D3(BJ)": -0.03, "r²SCAN-D4": 0.31, "B2GP-PLYP-D3(BJ)": 0.17}, {"member": "e⁻ + Zr(OMe)4(OH2) → Zr(OMe)4⁻ + H2O", "ωB97M-V": 0.93, "PBE0-D3(BJ)": 0.84, "r²SCAN-D4": 0.77, "B2GP-PLYP-D3(BJ)": 1.0}, {"member": "e⁻ + Hf(OMe)4(OH2) → Hf(OMe)4⁻ + H2O", "ωB97M-V": 1.21, "PBE0-D3(BJ)": 1.08, "r²SCAN-D4": 1.05, "B2GP-PLYP-D3(BJ)": 1.24}], "agreement": {"margin": 0.05, "all methods": {"on_each_member's_sign": {"agree": 2, "disagree": 1}, "on_each_pair's_order": {"agree": 3, "disagree": 0}}, "PBE0-D3(BJ) against ωB97M-V": {"on_each_member's_sign": {"agree": 2, "disagree": 0, "too_close_to_tell": 1}, "on_each_pair's_order": {"agree": 3, "disagree": 0}, "mean_difference": -0.03, "mean_absolute_difference_as_percent_of_the_mean_size": 15.2, "mean_absolute_difference_in_changes_between_members_as_percent_of_their_mean_size": 19.0}, "r²SCAN-D4 against ωB97M-V": {"on_each_member's_sign": {"agree": 2, "disagree": 1}, "on_each_pair's_order": {"agree": 3, "disagree": 0}, "mean_difference": 0.05, "mean_absolute_difference_as_percent_of_the_mean_size": 34.3, "mean_absolute_difference_in_changes_between_members_as_percent_of_their_mean_size": 46.0}, "B2GP-PLYP-D3(BJ) against ωB97M-V": {"on_each_member's_sign": {"agree": 2, "disagree": 1}, "on_each_pair's_order": {"agree": 3, "disagree": 0}, "mean_difference": 0.143, "mean_absolute_difference_as_percent_of_the_mean_size": 18.7, "mean_absolute_difference_in_changes_between_members_as_percent_of_their_mean_size": 21.9}}}]}